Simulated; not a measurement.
{"formula": "CaGeSe2", "space_group": "Pmc2_1", "property": "effective masses", "method": {"name": "r²SCAN without spin–orbit coupling or phonons, as the bare bands' conductivity masses, averaged over each edge's carriers at 300 K", "program": "The DFT code and BoltzTraP2 26.3.1", "known_error": "In our tests against HSE06 with spin–orbit coupling, r²SCAN's mean masses were 8% off for the electrons of 12 semiconductors and 13% off for the holes of nine, which were mostly too light."}, "notes": ["A carrier's mass is the harmonic mean over directions.", "The distance to the next band is the least at one k-point, among the states within 0.1 eV of the edge.", "Coordinates of k are in the reciprocal axes of the conventional cell."], "caution": "The crystal's structure or ground state is in some doubt; see the notes after the results.", "structure": {"cell": {"a": 4.114, "b": 4.12, "c": 11.305}, "sites": [["Ca", "2a", 0, 0.2045, 0], ["Ge", "2b", 0.5, 0.3682, 0.2322], ["Se", "2a", 0, 0.2401, 0.7232], ["Se", "2b", 0.5, 0.2963, 0.4469]], "relaxed_in": "r²SCAN", "starting_structure": "a calculated one from the Open Quantum Materials Database"}, "values": {"electron_mass_mₑ": 0.29, "electron_masses_by_direction_mₑ": {"along b": 0.19, "along a": 0.34, "along c": 0.46}, "electron_density_of_states_mass_mₑ": 0.41, "effective_density_of_conduction_states_at_300_K_per_cm3": 6.5e+18, "conduction_bottom_at": "near k = (0.04, 0.5, 0)", "distance_to_the_next_conduction_band_eV": 0.37, "hole_mass_mₑ": 0.45, "hole_masses_by_direction_mₑ": {"along b": 0.34, "along a": 0.4, "along c": 0.78}, "hole_density_of_states_mass_mₑ": 0.7, "effective_density_of_valence_states_at_300_K_per_cm3": 1.5e+19, "valence_top_at": "near k = (0.04, 0.5, 0)", "distance_to_the_next_valence_band_eV": 0.04}, "ground_state": {"method": "r²SCAN", "program": "dft", "energy_above_hull_meV_per_atom": 64, "magnetic_order": "none"}, "notes_on_the_results": {"notes": ["The remaining notes are on the crystal's structure and ground state.", "Started from a learned potential's guess instead, DFT relaxes the crystal into another form, with space group Pmc2_1 and 25.54 Å³ per atom, which is 24 meV per atom lower.", "Another structure of this formula, one from Alexandria in space group Pm, lies 25 meV per atom below the crystal.", "At its size, the gap in r²SCAN is typically 20 to 40% too narrow, by our tests, and can be under half the real one."]}, "run_times": {"this_property": ["r²SCAN single point with band energies, 2 runs (8 atoms, 50 k-points): 11 s (bands at 2 k-points) and 34 s (bands at 64 k-points) on 4 vCPUs (Intel Xeon).", "r²SCAN single point with band energies, 5 runs (8 atoms, 50 k-points): from 16 s (bands at 261 k-points) to 52 s (bands at 320 k-points) on 16 vCPUs (Intel Xeon), summing to 2.2 min.", "BoltzTraP2, band interpolation and Boltzmann transport (8 atoms, 4 bands, 746 irreducible k-points): 23 s on 4 vCPUs (AMD EPYC).", "Together these used 41 vCPU-minutes."]}}